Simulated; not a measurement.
{"formula": "FePd4Zn", "space_group": "P4/mmm", "property": "relaxed structure and formation energy", "method": {"name": "r²SCAN", "program": "dft", "known_error": "On magnetic metals in our tests, it missed measured formation enthalpies by 0.08 eV per atom and volumes by 2% on average. Its competing phases and elements may have used any of our builds. Put on one zero, their energies agreed within 0.13 meV per atom in nine of ten, but about one magnetic run in fifty ended in another state."}, "notes": ["A learned potential took the relaxation's first steps, and DFT finished it. No distortion of lower symmetry was looked for, except any that an order of spins or orbitals brings, so the crystal may be unstable against one.", "The hull is built from a list of measured and predicted phases of these elements, in the same method. Most of those were relaxed by a learned potential and then loosely by DFT, which in a few left the potential's cell as it was.", "In our tests the cohesive energies of 22 transition metals missed by 0.4 eV per atom on average, and a compound carries its elements' errors in proportion.", "The states at the Fermi level are averaged over about 0.1 eV.", "A label such as Pd1 counts that element's sites, in the structure's order.", "The formation energy is relative to ferromagnetic bcc Fe, fcc Pd (ferromagnetic in r²SCAN, unlike the real metal; the moments lower that metal by about 10 meV per Pd atom) and hcp Zn.", "Our list of phases has no other structure of this formula, so none was compared.", "r²SCAN puts the magnetic metals Cr, Fe and Co too low in energy beside many of their compounds, so one that has been made can seem unstable, most of all where that element is among its competing phases. In our tests, the formation energies of CoSb, Co₂P, Zr₂Co, HfCo₂, FeGe, FeSi and Cr₃Si lay about 0.1 to 0.2 eV per atom above measured ones, but those of Pt's alloys with Cr or Fe (CrPt₃, FePt, FePt₃ and Fe₃Pt) lay about as far below.", "r²SCAN can give a metal moments that are too large, or that the real one lacks, and can choose the wrong order."], "caution": "Some of these results are doubtful; see the notes after them.", "structure": {"cell": {"a": 2.896, "c": 10.226}, "sites": [["Fe", "1a", 0, 0, 0], ["Pd", "2g", 0, 0, 0.3452], ["Pd", "2h", 0.5, 0.5, 0.1548], ["Zn", "1d", 0.5, 0.5, 0.5]], "relaxed_in": "r²SCAN", "before_relaxation": {"source": "a calculated one from the Alexandria database", "space_group": "P4/mmm", "cell": {"a": 2.804, "c": 11.12}, "sites": [["Fe", "1a", 0, 0, 0], ["Pd", "2g", 0, 0, 0.3427], ["Pd", "2h", 0.5, 0.5, 0.1588], ["Zn", "1d", 0.5, 0.5, 0.5]]}}, "values": {"formation_energy_eV_per_atom": -0.309, "energy_above_hull_meV_per_atom": 11, "cohesive_energy_eV_per_atom": 4.07, "band_gap_eV": 0.0, "states_at_fermi_level_per_eV_per_atom": 0.39, "unenhanced_sommerfeld_coefficient_mJ_per_K2_per_mol_of_atoms": 0.92, "density_g_per_cm3": 10.59, "volume_Å3_per_atom": 14.3, "magnetic_order": "antiferromagnetic", "kind_of_order_is_decided_in_this_method": false, "net_moment_μB_per_formula_unit": 0.0, "dimensions_of_bonding": 3, "is_polar": false, "nearest_neighbours_Å": {"Fe–Pd": 2.59, "Pd–Zn": 2.59}, "neighbours": {"Fe": "8 Pd at 2.59 Å and 4 Fe at 2.90 Å [distorted cuboctahedron]", "Pd1": "4 Zn at 2.59 Å and 8 Pd (4 at 2.83 and 4 at 2.90 Å)", "Pd2": "4 Fe at 2.59 Å and 8 Pd (4 at 2.83 and 4 at 2.90 Å)", "Zn": "8 Pd at 2.59 Å and 4 Zn at 2.90 Å [distorted cuboctahedron]"}, "lowest_mixture_of_other_formulas": [{"formula": "FePd2", "space_group": "I4/mmm", "share_of_atoms": 0.5, "formation_energy_eV_per_atom": -0.161, "structure_is_from": "Alexandria"}, {"formula": "Pd2Zn", "space_group": "Pnma", "share_of_atoms": 0.5, "formation_energy_eV_per_atom": -0.48, "structure_is_from": "the Materials Project"}], "energy_above_that_mixture_meV_per_atom": 11}, "notes_on_the_results": {"notes": ["The magnetic order is undecided, since the lowest states are too close to rank with confidence."]}, "run_times": {"relaxation_and_ground_state": ["The learned potential PET-OMat, first guess at the structure, which DFT may not use (6 atoms): 10 s on 4 vCPUs (AMD EPYC).", "r²SCAN single point, 13 runs: from 8 s (6 atoms, 512 k-points, light settings) to 26 s (12 atoms, 256 k-points, spin-polarised, light settings) on 4 vCPUs (AMD EPYC), summing to 3.8 min.", "r²SCAN single point, 7 runs (spin-polarised): from 11 s (12 atoms, 256 k-points, light settings) to 48 s (24 atoms, 200 k-points, light settings) on 16 vCPUs (AMD EPYC), summing to 2.5 min.", "r²SCAN relaxation, 4 runs (spin-polarised): from 11 s (6 atoms, 1,014 k-points, 5 steps) to 20 s (12 atoms, 576 k-points, 6 steps) on 16 vCPUs (AMD EPYC), summing to 59 s.", "r²SCAN single point with band energies (12 atoms, 576 k-points, bands at 147 k-points, spin-polarised): 23 s on 16 vCPUs (AMD EPYC).", "Together these used 78 vCPU-minutes."]}}